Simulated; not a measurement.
{"formula": "Pd5AuGe", "space_group": "P4/mmm", "property": "surface energy and work function", "of": {"face": "(1 1 2)", "termination": "2 Pd, with PdAuGe at 0.17 Å beneath it as cut"}, "method": {"name": "r²SCAN on a slab", "program": "dft", "known_error": "In our r²SCAN tests, work functions were 0.2 eV too low on average and up to 0.7 (37 faces of 16 crystals), and five elements' mean surface energies within 21% of measurement; compounds' are untested."}, "notes": ["The surface stress is rough: in our test on one face of a metal, it went from 0.8 to 1.9 N/m with the mesh and the thickness.", "The cut breaks 19.7 Pd–Pd (2.82 to 2.94 Å), 11.8 Pd–Au (2.82 to 2.84 Å) and 7.9 Pd–Ge (2.48 Å) bonds per nm², for the two new faces together.", "The slab is bare and stoichiometric. A learned potential (PET-OMat) chose its cut and starting positions, from which r²SCAN relaxed it. A reconstruction may have been missed, and no other thickness was tried.", "The values leave out spin–orbit coupling."], "values": {"surface_energy_J_per_m2": 1.34, "work_function_eV": 5.05, "tensile_surface_stress_averaged_over_directions_N_per_m": 2.1, "outer_atoms_move_out_from_slab_middle_A": {"Pd": -0.06}}, "structure": {"cell": {"a": 3.985, "c": 6.999}, "sites": [["Pd", "1a", 0, 0, 0], ["Pd", "4i", 0, 0.5, 0.2897], ["Au", "1c", 0.5, 0.5, 0], ["Ge", "1b", 0, 0, 0.5]], "relaxed_in": "r²SCAN", "starting_structure": "a calculated one from the Alexandria database", "slab": {"atoms": 35, "thickness_A": 11.0, "surface_cell": {"a": 5.64, "b": 8.99, "gamma": 90.0}}}, "ground_state": {"method": "r²SCAN", "program": "dft", "energy_above_hull_meV_per_atom": 9, "magnetic_order": "none"}, "run_times": {"this_property": ["The learned potential PET-OMat, first guess at the structure, which DFT may not use (7 atoms): 7 s on 4 vCPUs (AMD EPYC).", "The learned potential PET-OMat, screening and relaxations of candidate slabs, 3 runs (at most 112 atoms): from 33 s (1 face) to 4.0 min (13 faces) on 16 vCPUs, summing to 5.2 min.", "r²SCAN relaxation in a fixed cell, 4 runs (cell with vacuum, 4 steps): from 24 s (28 atoms, 49 k-points) to 65 s (56 atoms, 30 k-points) on 16 vCPUs (AMD EPYC), summing to 2.9 min.", "r²SCAN single point, 6 runs: from 17 s (14 atoms, 10×10×10 k-mesh) to 81 s (56 atoms, 56 k-points, cell with vacuum) on 16 vCPUs (AMD EPYC), summing to 4.6 min.", "r²SCAN single point, 2 runs (7 atoms): 39 s (1,904 k-points) and 59 s (2,100 k-points) on 4 vCPUs (AMD EPYC).", "Together these used 3.5 vCPU-hours.", "These runs were for 4 cuts of its faces together."]}}